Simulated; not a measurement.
{"formula": "Mg2Rh2PdZn5", "space_group": "P4/mbm", "property": "electric field gradients and quadrupole couplings", "method": {"name": "r²SCAN", "program": "our DFT code", "known_error": "In our tests on 74 crystals, 83 quadrupole couplings of various elements lay typically 10% from the measured ones, and within 25% four times in five, though small ones can be far off."}, "notes": ["The gradients are for atoms at rest. Vzz is the tensor's principal value of largest size. A coupling is the size of eQVzz/h, for the isotope's tabulated quadrupole moment Q (Stone, IAEA, INDC(NDS)-0833, 2021). A site's number counts its element's sites in the structure's order.", "The gradient at Pd is what is left of large parts that cancel. In our repeats of gradients over 0.3 × 10²¹ V/m² that passed our other checks, our DFT code's and VASP's sizes differed by over a quarter at 3 of 36 sites of Pd and 12 of 55 of Pt."], "caution": "Some of these results are doubtful; see the notes after them.", "values": {"sites": {"Mg": {"Vzz_1e21_V_per_m2": -3.29, "asymmetry": 0.78, "isotope": "25Mg", "quadrupole_coupling_size_MHz": 15.8, "highest_NQR_line_MHz": 4.35}, "Rh": {"Vzz_1e21_V_per_m2": -3.93, "asymmetry": 0.76}, "Pd": {"Vzz_1e21_V_per_m2": 2.16, "asymmetry": 0.0, "isotope": "105Pd", "quadrupole_coupling_size_MHz": 34.5, "highest_NQR_line_MHz": 10.4}, "Zn1": {"Vzz_1e21_V_per_m2": 9.12, "asymmetry": 0.63, "Vzz_axis": "at right angles to c", "isotope": "67Zn", "quadrupole_coupling_size_MHz": 26.9, "highest_NQR_line_MHz": 7.57}, "Zn2": {"Vzz_1e21_V_per_m2": 7.38, "asymmetry": 0.33, "Vzz_axis": "at right angles to c", "isotope": "67Zn", "quadrupole_coupling_size_MHz": 21.8, "highest_NQR_line_MHz": 6.4}}}, "structure": {"cell": {"a": 8.903, "c": 3.892}, "sites": [["Mg", "4g", 0.1709, 0.6709, 0], ["Rh", "4g", 0.3752, 0.8752, 0], ["Pd", "2a", 0, 0, 0], ["Zn", "2c", 0, 0.5, 0.5], ["Zn", "8j", 0.0707, 0.1976, 0.5]], "relaxed_in": "r²SCAN", "starting_structure": "a calculated one from the Alexandria database"}, "ground_state": {"method": "r²SCAN", "program": "our DFT code", "energy_above_hull_meV_per_atom": 75, "magnetic_order": "none"}, "notes_on_the_results": {"notes": ["At Mg, Rh and Pd, a coarser mesh of k-points may change the gradient by up to a quarter, or by 0.04 × 10²¹ V/m² where it is small."]}, "run_times": {"this_property": ["Our DFT code, r²SCAN single point with electric field gradients, 2 runs (20 atoms): 24 s (288 k-points) and 35 s (600 k-points) on 16 vCPUs (Intel Xeon)."]}}